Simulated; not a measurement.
{"formula": "Mg3TeO6", "space_group": "R3", "property": "point defect", "of": {"defect": "interstitial Mg"}, "method": {"name": "DD-RSH-CAM supercell at one k-point, with the atoms held where r²SCAN left them after a search in PBEsol, and corrected for its size", "program": "VASP 6.6.1, with our DFT code for the band gap and the permittivities, and pydefect 0.10.1 for the correction"}, "notes": ["Charges from +2 to 0 were calculated, in a supercell of 80 atoms whose images lie 10.3 Å apart. There, at one mean-value k-point, away from Γ, VASP relaxed seven defect structures with PBEsol, and then, with r²SCAN, the best at each charge that the defect held. A relaxation stops, often at its first step in the second functional, once it is predicted to gain under 4 meV more in the first or 8 meV in the second, and that gain is counted. One that runs out of steps may have up to 50 meV left. The size correction (after Kumagai and Oba) uses a static permittivity of 8.3 to 10.4 by axis.", "VASP then ran DD-RSH-CAM on three of the defect's structures and on the perfect cell, with the atoms held. Those are the states that were stable in r²SCAN or might become so, and the hybrid hasn't tested any other charge. The valence-band top is the perfect cell's highest level, moved by r²SCAN's step from its k-point to the true top, and the gap of 7.0 eV is DD-RSH-CAM's by our DFT code. These values leave out spin–orbit coupling, which hardly changes the ground state's gap. DD-RSH-CAM's share of exact exchange falls from 100% at short range to 31% at long range, which is the inverse of the crystal's electronic permittivity, and is half way between at 0.3 Å.", "Only its likeliest places were calculated, so a lower one may have been missed. Only the nearest neighbours are listed, so longer bonds may be left out.", "In our tests on nine oxides of Zn, Cd or main-group metals, DD-RSH-CAM's gap was always wider than the measured one, by 0.7 eV on average. So this gap may be too wide, and levels may lie nearer one edge or both than is given.", "The remaining notes are on the crystal's structure and ground state.", "The gap in r²SCAN is typically 20 to 30% too narrow, by our tests."], "caution": "Some of these results are doubtful; see the notes after them.", "values": {"host_band_gap_eV": 7.03, "stable_charges": [2, 0], "further_charges_may_be_stable": true, "transition_levels": [{"charges": "+2/0", "above_valence_band_eV": 5.35, "below_conduction_band_eV": 1.68}]}, "structure": {"cell": {"a": 5.146, "c": 13.839}, "sites": [["Mg", "3a", 0, 0, 0], ["Mg", "3a", 0, 0, 0.2104], ["Mg", "3a", 0, 0, 0.4938], ["Te", "3a", 0, 0, 0.6991], ["O", "9b", 0.0352, 0.6983, 0.7698], ["O", "9b", 0.0451, 0.372, 0.2761]], "relaxed_in": "r²SCAN", "starting_structure": "a calculated one from the Open Quantum Materials Database"}, "ground_state": {"method": "r²SCAN", "program": "our DFT code", "energy_above_hull_meV_per_atom": 10, "magnetic_order": "none"}, "notes_on_the_results": {"notes": ["As the Fermi level rises through the gap, the defect's charge goes from +2 to 0. (+2/0) lies 5.35 eV above the valence-band top and 1.68 eV below the conduction-band bottom. It takes more than one electron at once (negative U), and there the charge +1 lies 0.34 eV higher. No negative state was found to be stable in the gap.", "Counting from the valence-band top, the study from r²SCAN's energies, in HSE06's gap of 5.0 eV, has (+2/0) at 3.89 eV. That puts (+2/0) 1.15 eV below HSE06's conduction-band bottom.", "At a charge of +2, it has 6 O at 2.02 to 2.06 Å and 1 Mg at 2.35 Å. At a charge of 0, it has 6 O at 2.07 to 2.12 Å and 1 Mg at 2.45 Å.", "At a charge of +1, DD-RSH-CAM leaves a force of 1.1 eV/Å, net of any in the perfect cell, on an atom of a localised state that misses being stable by 0.34 eV, so that state might gain up to some tenths of an eV by relaxing.", "No run was made at a negative charge, since the search stops where PBEsol shows no level of the defect's own for more electrons, so such a state isn't ruled out.", "The remaining notes are on the crystal's structure and ground state.", "The crystal lies 10 meV per atom above another structure of this formula, one from the Materials Project in space group R-3."], "on_the_method": {"known_error": "This sort of defect wasn't checked systematically, but donors' levels deeper than 0.1 eV were 0.4 eV from measured ones on average, and anion vacancies' 0.2 eV."}}, "run_times": {"this_property": ["Our DFT code, r²SCAN DFPT permittivity and Born charges with their ground state (10 atoms, 98 k-points, further k-points of its own for the field's response): 10 s on 16 vCPUs (AMD EPYC).", "Our DFT code, RPA@r²SCAN dielectric matrix at one q-point with its ground state (10 atoms, 4 k-points, 950 empty bands, 150 eV screening cutoff): 7 s on 16 vCPUs (Intel Xeon).", "Our DFT code, DD-RSH-CAM single point (10 atoms, 4×4×4 k-mesh): 20 s on 16 vCPUs (Intel Xeon).", "Our DFT code, DD-RSH-CAM's screened stand-in single point with band energies (10 atoms, 4×4×4 k-mesh, bands at 2 k-points): 31 s on 16 vCPUs (Intel Xeon).", "Our DFT code, r²SCAN single point (10 atoms, 98 k-points): 8 s on 4 vCPUs (Intel Xeon).", "Our DFT code, HSE06 single point with band energies (10 atoms, 4×4×4 k-mesh, bands at 2 k-points): 26 s on 16 vCPUs (Intel Xeon).", "Our DFT code, r²SCAN single point with band energies (10 atoms, 6×6×6 k-mesh, bands at 4 k-points): 10 s on 4 vCPUs (Intel Xeon).", "Our DFT code, r²SCAN DFPT Γ-point phonons, permittivity and Born charges with their ground state (10 atoms, 98 k-points, further k-points of its own for the field's response): 26 s on 16 vCPUs (Intel Xeon).", "pydefect, finite-size charge corrections, 9 runs: 2 to 3 s each on 4 vCPUs, summing to 19 s.", "Its runs, timed or not, include those on the perfect crystal, and the semilocal search for the defect's structures."]}}